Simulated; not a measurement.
{"step": "NiCl2* → NiCl* + Cl*", "covered_by": "CH3*, 8 in the cell, or 7.6 a nm²", "face": "δ-Ni₂Si(100)", "about": "Part of a network of reactions for the thermal atomic layer deposition of Ni2Si on itself. The slab was cut from the crystal at rev-vdW-DF2's lattice (a = 5.016, b = 3.715, c = 7.040 Å), and is 6.9 Å thick, with its lowest 44% of atoms held and Ni outermost. In rev-vdW-DF2 it had the lowest surface energy, by only 1 to 3%, of 57 endings of 9 low-index faces that aren't polar, each in its smallest cell, at chemical potentials midway between those of the film's equilibria with its two neighbouring solids. In rev-vdW-DF2's tests of this slab with Cl, CO and an adatom, a finer k-mesh than the energies' moved an energy of adsorption by up to 0.007 eV (0.5%), a wider cell (where the site was the same) by 0.009 eV (0.7%), and more held layers by 0.07 eV (5.0%), where the percentages are of those energies' mean size. The film is taken to be this form of the crystal, though it may grow in another, or be amorphous.", "method": "Plane-wave PAW DFT in our DFT code. rev-vdW-DF2 made the structures and vibrations, from starts that learned potentials proposed, and r²SCAN+rVV10, optB88-vdW and RPBE are single points on those structures. optB88-vdW is close kin to rev-vdW-DF2, so their agreement shows little. RPBE has no dispersion, so it binds large fragments too weakly, to the slab and to each other. A star marks what is adsorbed. Energies are electronic, with no zero-point energy unless they say so. PET-MAD ran with D3 dispersion. The slab is Ni48Si24, with its lowest 32 atoms held, in a cell of 1.05 nm² by 22.5 Å, with a dipole correction. Its k-mesh is 2×2 shifted for structures and 3×3 for energies, which are extrapolated from a Gaussian smearing of 0.2 eV. Each energy had a search for lower electronic states. rev-vdW-DF2's also tested for a magnet, and the other methods have spin only where it found one. In a bond or a structure the slab's atoms are marked (s) and the layer's (l), and z is from the slab's highest atom under the layer alone. Atoms count as bonded within 1.22 times the sum of their covalent radii plus 0.1 Å, and hollows of different stacking aren't told apart. Wavenumbers are with the slab held still, so by the reduced mass the stretch of a bond to one of its atoms is too low, by up to about half where that atom is much the lighter. The layer is held still too, so the stretch of a heavy atom's bond to one of its light atoms can be several times too low. The layer's copies are spectators, and whatever the equation names is added to them. Every structure has that same count, which stay whole on the slab but are arranged anew, and its energy is taken against the layer alone, as its own search arranged it, which needn't be the lowest way. What is added can squeeze the spectators into the rest of a small cell, which can cost more than on a wide face at this coverage. Only a metal atom that is added, bare or in a complex, may bond to spectators, and not if one of its ligands is their like. Any other bond to one counts as another species, and so as another step. Whether such a layer would form, or last at a process's temperature, isn't tested here. Each reactant and product is at its lowest found, in a cell of its own with the whole layer. But NiCl2* was sought by landing the free molecule, so a lower form may lie behind a barrier. A path may pass through such a form, and the values still count from the given one.", "the_layer_alone_in_rev-vdW-DF2": {"copies_by_their_bonds": {"C to 1 Ni and 1 Si": 4, "C to 2 Ni": 2, "C to 1 Ni": 2}}, "search": "The learned potential PET-MAD began 18 scans and 40 guesses with the bonds half made, tried tops in 64 further arrangements of the spectators, and refined the lowest. DFT tried 3 of its lowest paths, and a lower one may exist. Moves between sites, of the spectators too, are taken to be faster than the step.", "known_errors": ["Against 15 barriers of small molecules on Ru, Rh, Ir and NiAl, derived from measurements (three are those of functionals that match molecular beams, one of them RPBE), the mean absolute error was 0.41 eV (46% of the mean size) in rev-vdW-DF2, 0.50 (55%) in r²SCAN+rVV10, 0.35 (39%) in optB88-vdW and 0.16 (18%) in RPBE. On average rev-vdW-DF2 put the 7 from the gas 0.56 eV (77%) too low, the 5 splittings on the surface 0.29 eV (31%) too low and the 3 recombinations 0.28 eV (22%) too high. In rev-vdW-DF2, 29 differences between them of over 0.2 eV (0.87 on average) were 58% off, and 86% had the right sign. So rev-vdW-DF2 missed our pass mark (0.2 eV and 25%, with differences under 50% off and 85% right in sign). RPBE met it. Trends between faces are barely tested. No measured case had a halogen, a precursor or a large ligand, or was on Mo or a silicide.", "In all 26 whole reactions that were checked against tabulated enthalpies (of metal halides, carbonyls and RuO₄), all four methods put the way from the gaseous precursor to the film too far uphill, by a mean 1.6 to 1.9 eV a molecule (47% to 57% of the mean size). Their spread doesn't show this error, and how it's shared among the steps is unknown.", "That check is of clean faces. Among spectators only two values were checked, water's binding among O on Ru and CO's barrier to burning among O on Rh (with 0.44 of a layer, against the measured 0.5), and the mean absolute error was 0.18 eV (20% of the mean size) in rev-vdW-DF2, 0.33 (37%) in r²SCAN+rVV10, 0.18 (21%) in optB88-vdW and 0.27 (30%) in RPBE. These are too few for a pass.", "A lower arrangement may exist. A fragment that is no step's reactant has seldom had such a start.", "Of 161 random states and tops on covered faces, a search twice as long from another seed found one lower by over 0.1 eV for 29 (18%), by 1.12 eV at most, and only a higher one for 25. It found one for 1 of the 2 that had none.", "In 14 random cases with no spin in the narrower cells, VASP's r²SCAN+rVV10 gave the saddles' heights over their two ends within 0.008 eV of this program's on average (1.0% of their mean size), and 0.04 eV at worst."], "outcome": "The top is a saddle that was converged on DFT's forces, with a negative curvature along its mode. DFT relaxations from its two sides gave the structures before and after it. Those could stop at 0.05 eV/Å, so either may be a shelf and no true minimum.", "top_above_the_reactants_eV": {"covered": {"rev-vdW-DF2": 0.3, "r²SCAN+rVV10": 0.26, "optB88-vdW": 0.35, "RPBE": 0.19, "range": "0.16 eV, 58% of their mean size (0.09 eV without RPBE)"}, "clean": {"rev-vdW-DF2": 0.22, "r²SCAN+rVV10": 0.22, "optB88-vdW": 0.24, "RPBE": 0.22}}, "top_above_the_free_molecule_eV": {"covered": {"rev-vdW-DF2": -1.25, "r²SCAN+rVV10": -1.07, "optB88-vdW": -1.14, "RPBE": 0.64, "range": "1.89 eV, 184% of their mean size (0.18 eV without RPBE)", "signs": "differ, but only by RPBE's"}, "clean": {"rev-vdW-DF2": -3.67, "r²SCAN+rVV10": -3.47, "optB88-vdW": -3.55, "RPBE": -2.52}}, "top_above_the_products_eV": {"covered": {"rev-vdW-DF2": 0.76, "r²SCAN+rVV10": 0.63, "optB88-vdW": 1.08, "RPBE": 0.85, "range": "0.45 eV, 54% of their mean size (0.45 eV without RPBE)"}, "clean": {"rev-vdW-DF2": 0.4, "r²SCAN+rVV10": 0.47, "optB88-vdW": 0.37, "RPBE": 0.34}}, "reaction_energy_eV": {"covered": {"rev-vdW-DF2": -0.46, "r²SCAN+rVV10": -0.37, "optB88-vdW": -0.73, "RPBE": -0.67, "range": "0.36 eV, 65% of their mean size (0.36 eV without RPBE)", "signs": "agree"}, "clean": {"rev-vdW-DF2": -0.18, "r²SCAN+rVV10": -0.25, "optB88-vdW": -0.13, "RPBE": -0.12}}, "rise_of_the_top_from_the_clean_face_eV": {"rev-vdW-DF2": 2.42, "r²SCAN+rVV10": 2.4, "optB88-vdW": 2.4, "RPBE": 3.16, "range": "0.76 eV, 29% of their mean size (0.02 eV without RPBE)", "signs": "agree"}, "entrance": "PET-MAD pressed the molecule through the layer onto the slab and lifted it off in several ways, and DFT relaxed only the highest point of the lowest one or two, with the height of its centre held and springs that keep its bonds from stretching far, which can raise it. A point whose layer then moved by over 0.8 Å is passed over, so the easiest way in may be lower. It lay 4.1 Å from the slab, and at -0.63 eV against the free molecule in rev-vdW-DF2. So no clear barrier over the gas was seen, but the potential may hide one further in. The layer moved by up to 0.4 Å in that relaxation, so a point further in may lie higher.", "rates": {"about": "By transition-state theory, at kT/h over the highest in free energy of the top and the two sides, with no tunnelling, diffusion or count of equivalent paths. Where two fragments meet, a constant is per site, and is to be multiplied by both coverages. The adsorbate's atoms vibrate harmonically on a rigid slab, with imaginary modes and those under 50 cm⁻¹ raised to that, which understates the entropy of what is loosely bound. They leave out the layer's own vibrations and the entropy of its arrangements.", "°C": [200, 300, 400], "forward": {"rev-vdW-DF2_zero_point_change_to_the_top_eV": -0.01, "rev-vdW-DF2_prefactor_over_the_top_at_300_°C_per_s": "2.5e+12", "log10_rate_constant_per_s": {"rev-vdW-DF2": [9.2, 9.8, 10.2], "r²SCAN+rVV10": [9.7, 10.2, 10.5], "optB88-vdW": [8.7, 9.4, 9.8], "RPBE": [10.5, 10.8, 11.1], "range": [1.8, 1.4, 1.3], "range_without_RPBE": [1.0, 0.8, 0.7]}}, "backward": {"rev-vdW-DF2_zero_point_change_to_the_top_eV": -0.01, "rev-vdW-DF2_prefactor_over_the_top_at_300_°C_per_s": "1.7e+12", "log10_rate_constant_per_s": {"rev-vdW-DF2": [4.2, 5.6, 6.6], "r²SCAN+rVV10": [5.6, 6.7, 7.6], "optB88-vdW": [0.8, 2.8, 4.2], "RPBE": [3.2, 4.8, 5.9], "range": [4.8, 3.9, 3.4], "range_without_RPBE": [4.8, 3.9, 3.4]}}, "from_the_gas": {"about": "Of an ideal gas that is trapped at every collision, and then either leaves or takes this step, on 15 sites a nm². It assumes a free way to where the path begins, which may be a ready hole in the layer, so the real chance may be orders of magnitude lower.", "collisions_per_site_and_s_at_10_Pa": [7100.0, 6400.0, 5900.0], "log10_chance_per_collision_if_the_way_in_is_free": {"rev-vdW-DF2": [0.0, 0.0, 0.0], "r²SCAN+rVV10": [0.0, 0.0, 0.0], "optB88-vdW": [0.0, 0.0, 0.0], "RPBE": [-12.9, -11.5, -10.6], "range": [12.9, 11.5, 10.6], "range_without_RPBE": [0.0, 0.0, 0.0]}}}, "in_rev-vdW-DF2": {"apart": {"NiCl2*": "Ni to 4 Ni and 1 Si; Cl to 1 Ni (×2)", "NiCl*": "Ni to 3 Ni and 1 Si; Cl to 1 Ni; Ni to a spectator's C", "Cl*": "Cl to 1 Ni"}, "along_the_path": {"before": {"eV_against_the_top_on_the_structures_mesh": -0.16, "parting_Ni1–Cl2_Å": 2.35, "bonded": "Ni to 3 Ni and 1 Si; Cl to 1 Ni (×2); Ni to a spectator's C"}, "top": {"eV_against_the_top_on_the_structures_mesh": 0.0, "parting_Ni1–Cl2_Å": 2.73, "bonded": "Ni to 3 Ni and 1 Si; Cl to 1 Ni (×2); Ni to a spectator's C"}, "after": {"eV_against_the_top_on_the_structures_mesh": -0.01, "parting_Ni1–Cl2_Å": 3.07, "bonded": "Ni to 3 Ni and 1 Si; Cl to 1 Ni (×2); Ni to a spectator's C"}}, "at_the_top": {"bonds_to_the_slab_Å": {"Ni1–Si(s)": [2.21], "Ni1–Ni(s)": [2.35, 2.48, 2.67], "Cl2–Ni(s)": [2.2], "Cl3–Ni(s)": [2.47]}, "own_bonds_Å": {"Ni1–Cl3": 2.17}, "bader_charge_e": -0.83, "bader_charges_e": {"Ni1": 0.24, "Cl2": -0.54, "Cl3": -0.54}, "work_function_eV": {"the_layer_alone": 4.36, "with_it": 4.98}, "wavenumbers_cm-1": "44 115 130 153 179 188 225 246 342", "to_the_nearest_spectators_Å": ["Ni1–C(l) 1.98", "Cl3–H(l) 2.30", "Cl3–H(l) 2.52"], "structure_Å": "Ni1 0.00 0.00 1.18; Cl2 0.09 -2.56 2.12; Cl3 -1.45 1.08 2.37; Si(s) -0.22 0.39 -0.99; Ni(s) 1.94 -0.06 -0.36; Ni(s) 0.29 -2.01 0.00; Ni(s) -2.33 0.73 0.08; C(l) 1.88 -0.04 1.79; H(l) -3.52 0.42 1.63; H(l) -1.01 3.10 0.91"}}, "notes": ["In RPBE the reactant lies above the free molecule at this structure, so barriers and rates from that state mean little there."], "doubts": ["Some of these results are doubtful; see the notes after them."], "notes_on_the_results": {"doubts": ["NiCl*, with the layer, moves an atom of the slab by about 1.36 Å, so it doesn't simply lie on the face as that was cut.", "On a rigid slab the saddle has no imaginary mode, so its lowest one is left out of the rates."]}, "run_times": ["a search for a fragment's layers with the learned potential PET-MAD (128 atoms): 4,449 s on 16 vCPUs (AMD EPYC).", "anneals by molecular dynamics, and relaxations with a learned potential, and not DFT (104 atoms): 88 s on one shared H100.", "relaxations with a learned potential, and not DFT (104 atoms): 2 s on one shared H100.", "rev-vdW-DF2 relaxation of a slab in our DFT code, 5 runs (104 atoms): 66 to 449 s each on 16 vCPUs (AMD EPYC, Intel Xeon).", "rev-vdW-DF2 single point on a slab in our DFT code, with a search for lower electronic states, 3 runs (104 to 107 atoms): 40 to 309 s each on 16 vCPUs (AMD EPYC).", "a search for a fragment's poses with the learned potential PET-MAD (75 atoms): 474 s on 16 vCPUs (AMD EPYC).", "a search for a step's saddles with the learned potential PET-MAD, 2 runs (75 to 107 atoms): 386 to 2,844 s each on 16 vCPUs (AMD EPYC, Intel Xeon).", "a search for a fragment's poses among spectators with the learned potential PET-MAD (107 atoms): 820 s on 16 vCPUs (AMD EPYC).", "rev-vdW-DF2 search for a saddle and its ends in our DFT code, with the learned potential PET-MAD choosing the steps (107 atoms): 727 s on 16 vCPUs (AMD EPYC).", "r²SCAN+rVV10 single point on a slab in our DFT code, with a search for lower electronic states, 2 runs (104 to 107 atoms): 223 to 294 s each on 16 vCPUs (AMD EPYC, Intel Xeon).", "optB88-vdW single point on a slab in our DFT code, with a search for lower electronic states, 2 runs (104 to 107 atoms): 55 to 74 s each on 16 vCPUs (AMD EPYC).", "RPBE single point on a slab in our DFT code, with a search for lower electronic states, 2 runs (104 to 107 atoms): 50 to 95 s each on 16 vCPUs (AMD EPYC, Intel Xeon).", "rev-vdW-DF2 force constants of an adsorbate by finite differences in our DFT code (107 atoms): 219 s on 16 vCPUs (AMD EPYC)."]}